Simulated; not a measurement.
{"formula": "YTiIr", "space_group": "P4/nmm", "property": "Bader charges", "method": {"name": "r²SCAN, with Bader's analysis of the density", "program": "our DFT code", "known_error": "In our tests on over 100 crystals, our DFT code's and VASP's mean charges of an element differed by 0.01 e in the median, and by about 0.3 e at most, in perchlorates, where our DFT code's match a calculation with all the electrons."}, "notes": ["A Bader charge is not an oxidation state: in a salt it's usually smaller, and in an alloy it also counts how the atoms share the space.", "Our own script averages the atoms' charges, and gives any maximum of the density on a bond between two like atoms of a non-metal or metalloid to those atoms.", "Electrons between the atoms, as in an electride, count as an atom's unless the density has a maximum there.", "The values leave out spin–orbit coupling."], "caution": "The crystal's structure or ground state is in some doubt; see the notes after the results.", "structure": {"origin_choice": 2, "cell": {"a": 4.361, "c": 6.602}, "sites": [["Y", "2c", 0.25, 0.25, 0.3577], ["Ti", "2a", 0.75, 0.25, 0], ["Ir", "2c", 0.25, 0.25, 0.7995]], "relaxed_in": "r²SCAN", "starting_structure": "a calculated one from the Alexandria database"}, "values": {"mean_charges_e": {"Y": 1.58, "Ti": 1.3, "Ir": -2.88}, "mean_basin_volumes_Å3": {"Y": 17.2, "Ti": 10.7, "Ir": 34.8}}, "ground_state": {"method": "r²SCAN", "program": "our DFT code", "energy_above_hull_meV_per_atom": 34, "magnetic_order": "none"}, "notes_on_the_results": {"notes": ["The remaining notes are on the crystal's structure and ground state.", "The crystal lies 34 meV per atom above another structure of this formula, one from our own calculations in space group Pnma."]}, "run_times": {"this_property": ["Our DFT code, r²SCAN single point with Bader charges (6 atoms, 640 k-points): 18 s on 4 vCPUs (AMD EPYC)."]}}